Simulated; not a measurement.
{"formula": "KBH4", "space_group": "P4_2/nmc", "property": "point defect", "of": {"defect": "H vacancy"}, "method": {"name": "DD-RSH-CAM supercell at one k-point, with the atoms held where r²SCAN left them after a search in PBEsol, and corrected for its size", "program": "VASP 6.6.1, with our DFT code for the band gap and the permittivities, and pydefect 0.10.1 for the correction", "known_error": "Seven anion vacancies' levels were 0.2 eV from measured ones on average."}, "notes": ["Charges from +1 to −1 were calculated, in a supercell of 96 atoms whose images lie 11.4 Å apart. There, at one mean-value k-point, away from Γ, VASP relaxed five defect structures with PBEsol, and then, with r²SCAN, the best at each charge that the defect held. A relaxation stops, often at its first step in the second functional, once it is predicted to gain under 4 meV more in the first or 8 meV in the second, and that gain is counted. One that runs out of steps may have up to 50 meV left. The size correction (after Kumagai and Oba) uses a static permittivity of 4.2 to 4.6 by axis.", "The remaining notes are on the crystal's structure and ground state.", "The gap in r²SCAN is typically 20 to 30% too narrow, by our tests."], "structure": {"origin_choice": 2, "cell": {"a": 4.676, "c": 6.555}, "sites": [["K", "2a", 0.75, 0.25, 0.75], ["B", "2b", 0.75, 0.25, 0.25], ["H", "8g", 0.25, 0.5362, 0.6423]], "relaxed_in": "r²SCAN", "starting_structure": "a measured one, of the deuterated compound, from the Crystallography Open Database"}, "values": {"host_band_gap_eV": 10.0, "stable_charges": [1, 0, -1], "transition_levels": [{"charges": "+1/0", "above_valence_band_eV": 5.1, "below_conduction_band_eV": 4.9}, {"charges": "0/-1", "above_valence_band_eV": 7.98, "below_conduction_band_eV": 2.02}]}, "ground_state": {"method": "r²SCAN", "program": "our DFT code", "energy_above_hull_meV_per_atom": 0, "magnetic_order": "none"}, "notes_on_the_results": {"notes": ["VASP then ran DD-RSH-CAM on three of the defect's structures and on the perfect cell, with the atoms held. Those are the states that were stable in r²SCAN or might become so, and the hybrid hasn't tested any other charge. The valence-band top is the perfect cell's highest level, moved by r²SCAN's step from its k-point to the true top, and the gap of 10.0 eV is DD-RSH-CAM's by our DFT code. DD-RSH-CAM's share of exact exchange falls from 100% at short range to 44% at long range, which is the inverse of the crystal's electronic permittivity, and is half way between at 0.4 Å.", "As the Fermi level rises through the gap, the defect's charge goes from +1 to 0, then −1. (+1/0) lies 5.10 eV above the valence-band top and 4.90 eV below the conduction-band bottom. (0/−1) lies 7.98 eV above the valence-band top and 2.02 eV below the conduction-band bottom.", "Counting from the valence-band top, the study from r²SCAN's energies, in HSE06's gap of 7.4 eV, has (+1/0) at 3.25 eV; (0/−1) at 6.24 eV. That puts (+1/0) 4.15 eV and (0/−1) 1.17 eV below HSE06's conduction-band bottom.", "At a charge of +1, its nearest B (at first 1.22 Å away) moves about 0.55 Å outwards. At a charge of 0, with one unpaired electron and 73% of the atoms' spin on one B, its nearest B (at first 1.22 Å away) moves about 0.2 Å outwards. At a charge of −1, its nearest B (at first 1.22 Å away) moves about 0.1 Å outwards."]}, "run_times": {"this_property": ["Our DFT code, r²SCAN DFPT permittivity and Born charges with their ground state (12 atoms, 64 k-points, further k-points of its own for the field's response): 12 s on 4 vCPUs (AMD EPYC).", "Our DFT code, RPA@r²SCAN dielectric matrix at one q-point with its ground state (12 atoms, 4 k-points, 1,287 empty bands, 150 eV screening cutoff): 13 s on 16 vCPUs (AMD EPYC).", "Our DFT code, DD-RSH-CAM single point (12 atoms, 32 k-points): 11 s on 16 vCPUs (AMD EPYC).", "Our DFT code, DD-RSH-CAM's screened stand-in single point with band energies (12 atoms, 32 k-points, bands at 2 k-points): 18 s on 16 vCPUs (AMD EPYC).", "Our DFT code, r²SCAN single point (12 atoms, 64 k-points): 6 s on 4 vCPUs (AMD EPYC).", "Our DFT code, HSE06 single point with band energies (12 atoms, 32 k-points, bands at 2 k-points): 12 s on 16 vCPUs (AMD EPYC).", "Our DFT code, r²SCAN single point with band energies (12 atoms, 180 k-points, bands at 4 k-points): 8 s on 4 vCPUs (AMD EPYC).", "Our DFT code, r²SCAN DFPT Γ-point phonons, permittivity and Born charges with their ground state (12 atoms, 64 k-points, further k-points of its own for the field's response): 12 s on 16 vCPUs (AMD EPYC).", "pydefect, finite-size charge corrections, 6 runs: 2 s each on 4 vCPUs, summing to 12 s.", "Its runs, timed or not, include those on the perfect crystal, and the semilocal search for the defect's structures."]}}